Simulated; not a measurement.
{"material": "amorphous Al₆₇Si₂₈Ca₅ oxide", "family": "silicate glasses and oxynitrides", "design": {"base": "Al", "second": "Ca", "second_percent": 5, "third": "Si", "third_percent": 28, "fourth": null, "fourth_percent": 0, "nitrogen": 0}, "nominal_atomic_percent": {"Al": 25.62, "Ca": 1.91, "O": 61.76, "Si": 10.71}, "method": "One cell of this glass, which learned potentials quenched from the melt and DFT then relaxed. One cell's values scatter about the glass's. Springs kept the hot anions from pairing. So fast a quench leaves more disorder than a real glass has, and the composition may really crystallise or unmix. VASP then calculated the cells in r²SCAN+rVV10 at one k-point, without spin. A cell counts as relaxed if no force is over 0.15 eV/Å. A learned potential proposes how the ions follow a strain or a field, and directions in which it slides are pinned. That can leave one cell's modulus a fifth too high. The moduli are Voigt's averages, an upper bound. Neighbours are counted within 1.32 times the cation's usual distance to its three nearest anions, and their means are over the cations. The mean bond length averages each kind of bond's median. The formation energy is from the elements' crystals and molecules, whose runs had their own cutoff and k-meshes, with no correction. The electrons' responses are plain r²SCAN's. The spectrum is of independent electrons on a finer mesh, with the empty bands raised by HSE06's shift. Tauc's line is fitted where α is 30,000 to 200,000 per cm, and no gap is given where it ends well below the cells' lowest transitions. The index is at 633 nm, from ε∞ in a finite field, with that spectrum's dispersion.", "check_against_measurements": {"summary": "Against measurements on dense films and bulk glasses of oxides and oxynitrides, this method's mean error, and its root-mean-square error in a change, were: density 1% low and 5% (45 cases); Young's modulus 18% low and 21% (29 cases); index 1% high and 3% (34 cases); dielectric constant κ 3% low and 37% (76 cases); Tauc gap 13% low and 23% (31 cases, and 1 with no value). Over amorphous materials of all sorts, they were 1% high and 2% for 50 bond lengths, and 1% high and 13% for 53 coordination numbers. No formation energy or thermal conductivity was compared.", "properties": {"density": {"bar": "met", "least_change_taken_as_resolved": "12%"}, "Young's modulus": {"bar": "missed, with an error in a change of 21% (23% among films), against a bar of 11% and 64% for predicting no change", "least_change_taken_as_resolved": "26%"}, "refractive index": {"bar": "missed, with an error in a change of 4.1% among films, against a bar of 3.5% and 19% for predicting no change", "least_change_taken_as_resolved": "7%"}, "dielectric constant κ": {"bar": "missed, with an error in a change of 37% (45% among films), against a bar of 15% and 90% for predicting no change", "least_change_taken_as_resolved": "57%"}, "Tauc gap": {"bar": "missed, with an error in a change of 23%, against a bar of 9% and 39% for predicting no change", "least_change_taken_as_resolved": "26%"}, "mean bond length": {"bar": "missed, with an error in a change of 2.7% among films, against a bar of 2% and 22% for predicting no change", "least_change_taken_as_resolved": "4%"}, "mean coordination number": {"bar": "missed, with an error in a change of 13% (15% among films), against a bar of 10% and 69% for predicting no change", "least_change_taken_as_resolved": "17%"}}}, "atoms_in_the_cell": {"Al": 26, "Ca": 2, "O": 63, "Si": 11}, "density_g_per_cm3": 2.89, "youngs_modulus_gpa": 123.751, "mean_coordination": 4.538, "mean_bond_length_angstrom": 1.813, "formation_energy_ev_per_atom": -3.135, "static_dielectric_constant": 6.878, "refractive_index": 1.622, "tauc_gap_ev": 5.77, "bulk_modulus_gpa": 91.152, "shear_modulus_gpa": 48.578, "electronic_dielectric_constant": 2.596, "hse06_gap_between_levels_at_gamma_ev": 5.555, "failures": [], "structure_from_the_learned_potential": {"cubic_cell_side_angstrom": 10.656, "positions_angstrom": {"Al": [[1.693, 2.931, 3.408], [6.929, 2.111, 5.862], [0.07, 8.355, 1.617], [6.036, 6.692, 0.157], [1.865, 5.516, 5.462], [7.594, 1.955, 1.129], [10.647, 5.449, 3.028], [8.564, 4.177, 9.777], [8.709, 5.881, 1.158], [1.698, 2.831, 6.163], [2.457, 7.616, 8.222], [0.455, 10.424, 4.119], [3.317, 0.402, 4.709], [1.298, 1.79, 8.778], [4.666, 2.331, 2.228], [10.039, 1.048, 7.106], [1.974, 8.117, 3.512], [7.514, 8.154, 2.6], [6.583, 5.23, 5.701], [8.549, 0.009, 5.196], [1.029, 9.732, 9.385], [3.894, 5.062, 7.3], [8.252, 6.119, 8.102], [0.876, 4.158, 0.451], [7.548, 3.864, 3.237], [9.718, 1.332, 2.503]], "Ca": [[5.994, 3.478, 8.875], [4.253, 5.372, 2.272]], "O": [[6.078, 8.126, 9.856], [9.997, 6.174, 8.227], [2.222, 9.758, 4.388], [4.34, 7.272, 0.869], [3.451, 6.219, 8.68], [2.599, 4.242, 6.525], [0.061, 0.401, 8.599], [3.659, 7.47, 3.56], [6.126, 9.629, 7.739], [8.385, 7.474, 3.903], [1.996, 8.277, 1.672], [8.491, 2.547, 2.544], [7.918, 9.182, 5.773], [4.304, 0.094, 6.262], [3.345, 3.32, 2.857], [4.631, 0.828, 9.001], [7.174, 3.674, 5.006], [7.557, 2.879, 10.371], [6.015, 3.575, 2.385], [0.764, 8.498, 8.121], [3.808, 3.854, 8.793], [2.2, 0.443, 9.775], [5.233, 8.347, 5.546], [8.703, 8.868, 1.449], [7.757, 5.826, 10.162], [10.4, 0.041, 5.728], [0.975, 3.976, 4.772], [8.047, 4.329, 8.126], [3.569, 8.713, 7.539], [6.317, 1.028, 1.858], [0.8, 4.055, 2.232], [5.52, 2.181, 6.944], [7.823, 6.365, 6.226], [9.235, 0.091, 3.584], [8.367, 1.326, 6.518], [2.345, 8.389, 9.879], [10.557, 9.417, 0.102], [5.109, 5.137, 10.566], [5.608, 4.978, 7.087], [8.075, 7.861, 8.225], [8.815, 5.047, 2.852], [7.964, 10.003, 9.694], [5.717, 6.002, 4.344], [3.597, 6.228, 5.787], [9.801, 4.62, 0.244], [1.492, 6.611, 6.887], [2.422, 5.076, 0.271], [6.864, 0.835, 4.574], [0.966, 2.843, 10.053], [6.323, 9.326, 3.05], [0.718, 1.357, 3.023], [1.244, 6.421, 3.983], [0.296, 8.878, 3.261], [2.718, 1.761, 7.485], [3.962, 9.891, 0.578], [4.54, 0.788, 3.472], [10.27, 6.673, 1.67], [7.062, 6.743, 1.642], [2.36, 1.823, 4.871], [0.372, 2.474, 7.252], [10.019, 7.666, 5.949], [4.054, 1.863, 0.645], [9.044, 0.806, 0.889]], "Si": [[3.619, 5.046, 9.865], [6.084, 0.211, 3.25], [7.054, 8.879, 8.865], [8.983, 9.947, 0.272], [3.255, 8.41, 0.599], [4.569, 7.064, 4.805], [8.471, 7.72, 5.468], [4.261, 1.3, 7.492], [0.061, 7.254, 7.323], [4.864, 9.23, 6.833], [3.72, 0.602, 10.388]]}}, "structure_relaxed_by_dft": {"cubic_cell_side_angstrom": 10.644, "positions_angstrom": {"Al": [[1.692, 2.929, 3.409], [6.917, 2.115, 5.857], [0.072, 8.339, 1.611], [6.025, 6.676, 0.149], [1.866, 5.513, 5.454], [7.584, 1.953, 1.123], [10.631, 5.444, 3.028], [8.582, 4.146, 9.738], [8.701, 5.861, 1.141], [1.688, 2.834, 6.163], [2.46, 7.611, 8.215], [0.444, 10.41, 4.115], [3.307, 0.408, 4.704], [1.295, 1.784, 8.767], [4.661, 2.336, 2.231], [10.018, 1.048, 7.104], [1.969, 8.111, 3.511], [7.498, 8.134, 2.595], [6.586, 5.224, 5.704], [8.532, 0.014, 5.187], [1.031, 9.721, 9.381], [3.892, 5.062, 7.291], [8.242, 6.111, 8.104], [0.872, 4.147, 0.458], [7.542, 3.864, 3.236], [9.714, 1.34, 2.495]], "Ca": [[5.993, 3.494, 8.875], [4.262, 5.365, 2.281]], "O": [[6.049, 8.096, 9.817], [9.991, 6.162, 8.229], [2.217, 9.747, 4.39], [4.341, 7.256, 0.871], [3.444, 6.21, 8.674], [2.606, 4.235, 6.508], [0.059, 0.397, 8.593], [3.657, 7.466, 3.551], [6.123, 9.632, 7.726], [8.377, 7.461, 3.895], [1.996, 8.265, 1.671], [8.477, 2.543, 2.542], [7.909, 9.175, 5.768], [4.295, 0.105, 6.253], [3.342, 3.324, 2.862], [4.626, 0.824, 8.997], [7.172, 3.673, 5.004], [7.562, 2.862, 10.343], [6.01, 3.567, 2.387], [0.766, 8.489, 8.117], [3.801, 3.843, 8.78], [2.196, 0.441, 9.774], [5.236, 8.347, 5.536], [8.683, 8.856, 1.451], [7.751, 5.804, 10.122], [10.385, 0.043, 5.726], [0.963, 3.98, 4.769], [8.054, 4.313, 8.091], [3.567, 8.709, 7.525], [6.31, 1.021, 1.849], [0.792, 4.045, 2.235], [5.511, 2.189, 6.938], [7.815, 6.366, 6.228], [9.226, 0.102, 3.58], [8.351, 1.325, 6.511], [2.352, 8.385, 9.867], [10.543, 9.399, 0.103], [5.102, 5.124, 10.549], [5.609, 4.998, 7.097], [8.081, 7.86, 8.224], [8.81, 5.041, 2.85], [7.933, 9.997, 9.695], [5.722, 5.997, 4.344], [3.599, 6.229, 5.781], [9.788, 4.602, 0.244], [1.5, 6.605, 6.881], [2.407, 5.072, 0.275], [6.852, 0.836, 4.568], [0.968, 2.842, 10.038], [6.305, 9.305, 3.045], [0.728, 1.354, 3.015], [1.245, 6.417, 3.976], [0.292, 8.872, 3.25], [2.705, 1.756, 7.485], [3.966, 9.881, 0.591], [4.527, 0.791, 3.467], [10.262, 6.658, 1.654], [7.057, 6.724, 1.627], [2.353, 1.833, 4.872], [0.364, 2.474, 7.249], [10.013, 7.651, 5.941], [4.046, 1.872, 0.65], [9.038, 0.804, 0.891]], "Si": [[3.605, 5.035, 9.856], [6.071, 0.207, 3.243], [7.04, 8.87, 8.852], [8.968, 9.934, 0.274], [3.257, 8.398, 0.604], [4.571, 7.063, 4.795], [8.464, 7.713, 5.46], [4.254, 1.307, 7.491], [0.065, 7.242, 7.319], [4.861, 9.234, 6.821], [3.718, 0.605, 10.386]]}}, "run_times": ["melt and quench on the learned potential PET-MAD-S 1.6 (with VASP's single points, to correct its pressure), 6 runs (99 to 102 atoms): 7,522 to 7,965 s each on 4 vCPUs (AMD EPYC).", "r²SCAN+rVV10 relaxation in VASP, 6 runs (99 to 102 atoms): 254 to 448 s each on 16 vCPUs (AMD EPYC, Intel Xeon).", "r²SCAN response to a field in VASP, 4 runs (102 atoms): 519 to 1,232 s each on 16 vCPUs (AMD EPYC, Intel Xeon).", "r²SCAN+rVV10 force constants in VASP, 4 runs (102 atoms): 653 to 787 s each on 16 vCPUs (AMD EPYC).", "r²SCAN+rVV10 elastic constants in VASP, 6 runs (99 to 102 atoms): 827 to 1,091 s each on 16 vCPUs (AMD EPYC, Intel Xeon).", "HSE06 levels in VASP, 4 runs (102 atoms): 127 to 147 s each on 16 vCPUs (AMD EPYC, Intel Xeon).", "r²SCAN optical spectrum in VASP, 4 runs (102 atoms): 484 to 588 s each on 16 vCPUs (AMD EPYC, Intel Xeon)."]}